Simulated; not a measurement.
{"material": "amorphous Nb₀.₆Al₀.₄O₂.₁ on GaN", "family": "amorphous insulators on GaN and silicon carbide", "design": {"channel": "GaN", "host": "Nb", "guest": "Al", "share": 0.4, "nitrogen": 0}, "what": "one periodic stack of amorphous Nb₀.₆Al₀.₄O₂.₁ and GaN(0001), with two interfaces", "formula": "Al14Ga120Nb22H18N120O85", "method": "Quenched from the melt with the learned potential PET-MAD, and partly relaxed in r²SCAN with the channel's inner planes held. The barriers use this stack's line-up, HSE06 edges for the channel, and dielectric-dependent PBE0 edges for the vibrating glass. The channel is two mirrored halves, whose backs are capped with hydrogen and face each other across a gap.", "check_against_measurements": {"summary": "Barriers for holes were compared with 18 photoemission values from three groups, mostly of simple oxides on GaN. A change of insulator within one group's values was 0.63 eV off, against 1.03 eV for predicting no change, but among the metal oxides alone it was hardly better than predicting no change. Barriers for electrons failed the same check (1.6 eV off, no better than no change), and oxynitrides, the interface's own dipole and the other properties are unchecked.", "properties": {"barrier for holes": {"bar": "missed, with an error in a change of 0.63 eV, where 0.5 was allowed and predicting no change gives 1.03", "least_change_taken_as_resolved": "0.65 eV"}}, "failed": {"barrier for electrons": "an error in a change of 1.63 eV, against a bar of 0.50 and 1.60 for predicting no change"}}, "known_limit": "Against 12 measured cases on GaN and SiC, ten of this method's conduction edges were within about 0.8 eV, as often high as low. MgO's was about 3 eV too low, and that of an oxide of Al and Ti 1.5 eV too high. So a change in the barrier for electrons between insulators was no better than predicting none.", "caveats": ["By our own rule, a cell is partly crystallised if its cations' strongest Bragg peak is over half a perfect crystal's. Glassy ones have 0.15 to 0.4 of it, and some lie between.", "The hybrid's gaps of these glasses can miss those of real films by about 2 eV either way. Silica's is 9.9 eV against a measured 8.9 (Afanas'ev and Stesmans, 2000), and MgO's barriers on GaN are 2.3 eV for holes and 0.1 for electrons, against a measured 1.2 and 2.8 (Supardan and colleagues, 2019)."], "quench_ps": 13.8, "partly_crystallised": false, "strongest_bragg_peak_of_the_cations": 0.33, "barriers_ev": {"electrons": 0.838, "holes": 1.639}, "r2scan_gap_at_one_k_point_ev": 2.294, "largest_force_left_ev_angstrom": 0.083, "structure_from_learned_potential": {"lattice_angstrom": [[9.567, 5.524, 0.0], [-9.567, 5.524, 0.0], [0.0, 0.0, 48.094]], "sites_fractional": [["Ga", 0.0032, 0.4974, 0.5841], ["Ga", 0.1592, 0.8295, 0.5832], ["Ga", 0.0034, 0.0087, 0.5854], ["Ga", 0.1631, 0.3338, 0.5808], ["Ga", 0.3302, 0.6732, 0.5847], ["Ga", 0.3308, 0.1668, 0.5842], ["Ga", 0.4898, 0.4939, 0.5847], ["Ga", 0.67, 0.8482, 0.5843], ["Ga", 0.498, 0.0069, 0.5842], ["Ga", 0.6734, 0.3425, 0.5873], ["Ga", 0.8326, 0.6707, 0.5773], ["Ga", 0.8318, 0.1884, 0.5835], ["N", 0.1657, 0.6703, 0.5689], ["N", 0.3273, 0.9977, 0.571], ["N", 0.1669, 0.1665, 0.5687], ["N", 0.3319, 0.5067, 0.5706], ["N", 0.5014, 0.8402, 0.5709], ["N", 0.5016, 0.334, 0.5711], ["N", 0.6622, 0.6707, 0.5731], ["N", 0.8376, 0.0147, 0.5721], ["N", 0.6609, 0.1718, 0.5697], ["N", 0.8378, 0.5063, 0.5706], ["N", 0.9973, 0.8387, 0.5695], ["N", 0.0003, 0.3363, 0.568], ["Ga", 0.1668, 0.667, 0.5293], ["Ga", 0.3328, 0.9999, 0.53], ["Ga", 0.1669, 0.1659, 0.5291], ["Ga", 0.333, 0.5014, 0.5298], ["Ga", 0.4995, 0.8345, 0.5301], ["Ga", 0.5005, 0.3325, 0.5305], ["Ga", 0.6641, 0.6669, 0.5296], ["Ga", 0.8353, 0.0033, 0.5305], ["Ga", 0.6658, 0.1673, 0.5297], ["Ga", 0.8339, 0.4984, 0.5294], ["Ga", 0.0017, 0.8357, 0.5288], ["Ga", 0.9998, 0.3335, 0.5285], ["N", 0.0, 0.5, 0.5161], ["N", 0.1667, 0.8333, 0.5161], ["N", 0.0, 0.0, 0.5161], ["N", 0.1667, 0.3333, 0.5161], ["N", 0.3333, 0.6667, 0.5161], ["N", 0.3333, 0.1667, 0.5161], ["N", 0.5, 0.5, 0.5161], ["N", 0.6667, 0.8333, 0.5161], ["N", 0.5, 0.0, 0.5161], ["N", 0.6667, 0.3333, 0.5161], ["N", 0.8333, 0.6667, 0.5161], ["N", 0.8333, 0.1667, 0.5161], ["Ga", 0.0, 0.5, 0.4754], ["Ga", 0.1667, 0.8333, 0.4754], ["Ga", 0.0, 0.0, 0.4754], ["Ga", 0.1667, 0.3333, 0.4754], ["Ga", 0.3333, 0.6667, 0.4754], ["Ga", 0.3333, 0.1667, 0.4754], ["Ga", 0.5, 0.5, 0.4754], ["Ga", 0.6667, 0.8333, 0.4754], ["Ga", 0.5, 0.0, 0.4754], ["Ga", 0.6667, 0.3333, 0.4754], ["Ga", 0.8333, 0.6667, 0.4754], ["Ga", 0.8333, 0.1667, 0.4754], ["N", 0.1667, 0.6667, 0.4621], ["N", 0.3333, 1.0, 0.4621], ["N", 0.1667, 0.1667, 0.4621], ["N", 0.3333, 0.5, 0.4621], ["N", 0.5, 0.8333, 0.4621], ["N", 0.5, 0.3333, 0.4621], ["N", 0.6667, 0.6667, 0.4621], ["N", 0.8333, 1.0, 0.4621], ["N", 0.6667, 0.1667, 0.4621], ["N", 0.8333, 0.5, 0.4621], ["N", 0.0, 0.8333, 0.4621], ["N", 1.0, 0.3333, 0.4621], ["Ga", 0.1667, 0.6667, 0.4214], ["Ga", 0.3333, 1.0, 0.4214], ["Ga", 0.1667, 0.1667, 0.4214], ["Ga", 0.3333, 0.5, 0.4214], ["Ga", 0.5, 0.8333, 0.4214], ["Ga", 0.5, 0.3333, 0.4214], ["Ga", 0.6667, 0.6667, 0.4214], ["Ga", 0.8333, 1.0, 0.4214], ["Ga", 0.6667, 0.1667, 0.4214], ["Ga", 0.8333, 0.5, 0.4214], ["Ga", 0.0, 0.8333, 0.4214], ["Ga", 1.0, 0.3333, 0.4214], ["N", 0.0, 0.5, 0.4081], ["N", 0.1667, 0.8333, 0.4081], ["N", 0.0, 0.0, 0.4081], ["N", 0.1667, 0.3333, 0.4081], ["N", 0.3333, 0.6667, 0.4081], ["N", 0.3333, 0.1667, 0.4081], ["N", 0.5, 0.5, 0.4081], ["N", 0.6667, 0.8333, 0.4081], ["N", 0.5, 0.0, 0.4081], ["N", 0.6667, 0.3333, 0.4081], ["N", 0.8333, 0.6667, 0.4081], ["N", 0.8333, 0.1667, 0.4081], ["Ga", 0.0, 0.5, 0.3674], ["Ga", 0.1667, 0.8333, 0.3674], ["Ga", 0.0, 0.0, 0.3674], ["Ga", 0.1667, 0.3333, 0.3674], ["Ga", 0.3333, 0.6667, 0.3674], ["Ga", 0.3333, 0.1667, 0.3674], ["Ga", 0.5, 0.5, 0.3674], ["Ga", 0.6667, 0.8333, 0.3674], ["Ga", 0.5, 0.0, 0.3674], ["Ga", 0.6667, 0.3333, 0.3674], ["Ga", 0.8333, 0.6667, 0.3674], ["Ga", 0.8333, 0.1667, 0.3674], ["N", 0.1667, 0.6667, 0.3541], ["N", 0.3333, 1.0, 0.3541], ["N", 0.1667, 0.1667, 0.3541], ["N", 0.3333, 0.5, 0.3541], ["N", 0.5, 0.8333, 0.3541], ["N", 0.5, 0.3333, 0.3541], ["N", 0.6667, 0.6667, 0.3541], ["N", 0.8333, 1.0, 0.3541], ["N", 0.6667, 0.1667, 0.3541], ["N", 0.8333, 0.5, 0.3541], ["N", 0.0, 0.8333, 0.3541], ["N", 1.0, 0.3333, 0.3541], ["H", 0.3333, 1.0, 0.3329], ["H", 0.1667, 0.1667, 0.3329], ["H", 0.3333, 0.5, 0.3329], ["H", 0.5, 0.8333, 0.3329], ["H", 0.6667, 0.6667, 0.3329], ["H", 0.6667, 0.1667, 0.3329], ["H", 0.8333, 0.5, 0.3329], ["H", 0.0, 0.8333, 0.3329], ["H", 1.0, 0.3333, 0.3329], ["Ga", 0.0007, 0.4975, 0.0008], ["Ga", 0.1703, 0.8342, 0.0014], ["Ga", 0.0058, 0.9977, 0.9996], ["Ga", 0.1565, 0.326, 0.9969], ["Ga", 0.3324, 0.6596, 0.9995], ["Ga", 0.3353, 0.1697, 0.9983], ["Ga", 0.4952, 0.4933, 0.0023], ["Ga", 0.6637, 0.8248, 0.0007], ["Ga", 0.4999, 0.9934, 0.9996], ["Ga", 0.6614, 0.3296, 0.9977], ["Ga", 0.8342, 0.6622, 0.9978], ["Ga", 0.8265, 0.1602, 0.0024], ["N", 0.169, 0.666, 0.0133], ["N", 0.3372, 0.0034, 0.0132], ["N", 0.1678, 0.1673, 0.0127], ["N", 0.3242, 0.491, 0.0131], ["N", 0.4979, 0.8257, 0.0139], ["N", 0.498, 0.3295, 0.0141], ["N", 0.6678, 0.6604, 0.013], ["N", 0.835, 0.9931, 0.0129], ["N", 0.6607, 0.1641, 0.0136], ["N", 0.8323, 0.4963, 0.012], ["N", 0.9993, 0.8289, 0.0128], ["N", 0.9943, 0.3281, 0.0135], ["Ga", 0.1676, 0.6669, 0.054], ["Ga", 0.3348, 0.0018, 0.0536], ["Ga", 0.1677, 0.1677, 0.0533], ["Ga", 0.3312, 0.4984, 0.0536], ["Ga", 0.4994, 0.8324, 0.0541], ["Ga", 0.4997, 0.3318, 0.054], ["Ga", 0.6675, 0.6659, 0.0538], ["Ga", 0.834, 0.9987, 0.0538], ["Ga", 0.6651, 0.1668, 0.0538], ["Ga", 0.8325, 0.4992, 0.0531], ["Ga", 0.9995, 0.8326, 0.0536], ["Ga", 0.0001, 0.3328, 0.054], ["N", 0.0, 0.5, 0.0673], ["N", 0.1667, 0.8333, 0.0673], ["N", 0.0, 0.0, 0.0673], ["N", 0.1667, 0.3333, 0.0673], ["N", 0.3333, 0.6667, 0.0673], ["N", 0.3333, 0.1667, 0.0673], ["N", 0.5, 0.5, 0.0673], ["N", 0.6667, 0.8333, 0.0673], ["N", 0.5, 0.0, 0.0673], ["N", 0.6667, 0.3333, 0.0673], ["N", 0.8333, 0.6667, 0.0673], ["N", 0.8333, 0.1667, 0.0673], ["Ga", 0.0, 0.5, 0.108], ["Ga", 0.1667, 0.8333, 0.108], ["Ga", 0.0, 0.0, 0.108], ["Ga", 0.1667, 0.3333, 0.108], ["Ga", 0.3333, 0.6667, 0.108], ["Ga", 0.3333, 0.1667, 0.108], ["Ga", 0.5, 0.5, 0.108], ["Ga", 0.6667, 0.8333, 0.108], ["Ga", 0.5, 0.0, 0.108], ["Ga", 0.6667, 0.3333, 0.108], ["Ga", 0.8333, 0.6667, 0.108], ["Ga", 0.8333, 0.1667, 0.108], ["N", 0.1667, 0.6667, 0.1213], ["N", 0.3333, 1.0, 0.1213], ["N", 0.1667, 0.1667, 0.1213], ["N", 0.3333, 0.5, 0.1213], ["N", 0.5, 0.8333, 0.1213], ["N", 0.5, 0.3333, 0.1213], ["N", 0.6667, 0.6667, 0.1213], ["N", 0.8333, 1.0, 0.1213], ["N", 0.6667, 0.1667, 0.1213], ["N", 0.8333, 0.5, 0.1213], ["N", 0.0, 0.8333, 0.1213], ["N", 1.0, 0.3333, 0.1213], ["Ga", 0.1667, 0.6667, 0.162], ["Ga", 0.3333, 1.0, 0.162], ["Ga", 0.1667, 0.1667, 0.162], ["Ga", 0.3333, 0.5, 0.162], ["Ga", 0.5, 0.8333, 0.162], ["Ga", 0.5, 0.3333, 0.162], ["Ga", 0.6667, 0.6667, 0.162], ["Ga", 0.8333, 1.0, 0.162], ["Ga", 0.6667, 0.1667, 0.162], ["Ga", 0.8333, 0.5, 0.162], ["Ga", 0.0, 0.8333, 0.162], ["Ga", 1.0, 0.3333, 0.162], ["N", 0.0, 0.5, 0.1753], ["N", 0.1667, 0.8333, 0.1753], ["N", 0.0, 0.0, 0.1753], ["N", 0.1667, 0.3333, 0.1753], ["N", 0.3333, 0.6667, 0.1753], ["N", 0.3333, 0.1667, 0.1753], ["N", 0.5, 0.5, 0.1753], ["N", 0.6667, 0.8333, 0.1753], ["N", 0.5, 0.0, 0.1753], ["N", 0.6667, 0.3333, 0.1753], ["N", 0.8333, 0.6667, 0.1753], ["N", 0.8333, 0.1667, 0.1753], ["Ga", 0.0, 0.5, 0.216], ["Ga", 0.1667, 0.8333, 0.216], ["Ga", 0.0, 0.0, 0.216], ["Ga", 0.1667, 0.3333, 0.216], ["Ga", 0.3333, 0.6667, 0.216], ["Ga", 0.3333, 0.1667, 0.216], ["Ga", 0.5, 0.5, 0.216], ["Ga", 0.6667, 0.8333, 0.216], ["Ga", 0.5, 0.0, 0.216], ["Ga", 0.6667, 0.3333, 0.216], ["Ga", 0.8333, 0.6667, 0.216], ["Ga", 0.8333, 0.1667, 0.216], ["N", 0.1667, 0.6667, 0.2293], ["N", 0.3333, 1.0, 0.2293], ["N", 0.1667, 0.1667, 0.2293], ["N", 0.3333, 0.5, 0.2293], ["N", 0.5, 0.8333, 0.2293], ["N", 0.5, 0.3333, 0.2293], ["N", 0.6667, 0.6667, 0.2293], ["N", 0.8333, 1.0, 0.2293], ["N", 0.6667, 0.1667, 0.2293], ["N", 0.8333, 0.5, 0.2293], ["N", 0.0, 0.8333, 0.2293], ["N", 1.0, 0.3333, 0.2293], ["H", 0.3333, 1.0, 0.2505], ["H", 0.1667, 0.1667, 0.2505], ["H", 0.3333, 0.5, 0.2505], ["H", 0.5, 0.8333, 0.2505], ["H", 0.6667, 0.6667, 0.2505], ["H", 0.6667, 0.1667, 0.2505], ["H", 0.8333, 0.5, 0.2505], ["H", 0.0, 0.8333, 0.2505], ["H", 1.0, 0.3333, 0.2505], ["O", 0.5186, 0.0716, 0.6209], ["Nb", 0.4851, 0.046, 0.6588], ["O", 0.8842, 0.534, 0.8416], ["O", 0.5899, 0.0244, 0.9123], ["O", 0.067, 0.2247, 0.7985], ["O", 0.891, 0.2386, 0.761], ["O", 0.9754, 0.976, 0.7763], ["O", 0.1171, 0.7878, 0.6216], ["O", 0.5658, 0.7695, 0.7071], ["O", 0.2525, 0.3244, 0.7158], ["O", 0.9768, 0.5174, 0.6586], ["O", 0.7873, 0.0678, 0.813], ["O", 0.3736, 0.3453, 0.8103], ["Al", 0.6753, 0.7649, 0.8837], ["O", 0.1648, 0.0542, 0.818], ["Nb", 0.4853, 0.0836, 0.892], ["O", 0.0068, 0.7406, 0.7993], ["O", 0.1115, 0.5255, 0.6159], ["Nb", 0.267, 0.2944, 0.6427], ["O", 0.4349, 0.3808, 0.6698], ["O", 0.0973, 0.302, 0.9598], ["Nb", 0.9117, 0.6983, 0.9222], ["O", 0.8555, 0.0367, 0.9255], ["O", 0.3348, 0.182, 0.9586], ["Nb", 0.7978, 0.3863, 0.649], ["Nb", 0.5439, 0.4956, 0.8293], ["Nb", 0.1253, 0.954, 0.6488], ["O", 0.7094, 0.2122, 0.6644], ["O", 0.621, 0.6644, 0.6546], ["O", 0.2752, 0.735, 0.9181], ["O", 0.1839, 0.4215, 0.8423], ["Al", 0.0226, 0.1408, 0.9418], ["Al", 0.5821, 0.4852, 0.6481], ["O", 0.8296, 0.3226, 0.6118], ["Al", 0.859, 0.5735, 0.8077], ["O", 0.7605, 0.0982, 0.967], ["O", 0.5183, 0.8935, 0.6712], ["Nb", 0.6544, 0.8412, 0.658], ["O", 0.1993, 0.3953, 0.6654], ["Al", 0.1449, 0.7223, 0.7826], ["O", 0.375, 0.8838, 0.7221], ["Nb", 0.2983, 0.6116, 0.8343], ["O", 0.3932, 0.728, 0.864], ["Al", 0.6051, 0.4459, 0.8863], ["O", 0.7714, 0.9564, 0.7489], ["O", 0.3032, 0.1082, 0.729], ["O", 0.0706, 0.8677, 0.92], ["Nb", 0.4674, 0.5976, 0.9359], ["O", 0.281, 0.2833, 0.8639], ["Nb", 0.1985, 0.4533, 0.7027], ["O", 0.0109, 0.5856, 0.9137], ["Nb", 0.1358, 0.2845, 0.8837], ["O", 0.0031, 0.1606, 0.8587], ["O", 0.854, 0.672, 0.959], ["Nb", 0.9282, 0.431, 0.75], ["O", 0.8062, 0.755, 0.9025], ["O", 0.0883, 0.6058, 0.7552], ["O", 0.3489, 0.0153, 0.9236], ["O", 0.0162, 0.8442, 0.6744], ["Al", 0.3929, 0.7618, 0.7033], ["O", 0.3247, 0.6228, 0.9603], ["O", 0.6984, 0.5716, 0.8071], ["O", 0.4633, 0.1651, 0.6821], ["Nb", 0.9347, 0.4862, 0.8741], ["Al", 0.3365, 0.8737, 0.9428], ["O", 0.2431, 0.6931, 0.8066], ["Al", 0.275, 0.7651, 0.8814], ["O", 0.135, 0.1761, 0.9128], ["O", 0.3032, 0.4968, 0.9156], ["O", 0.3511, 0.7342, 0.622], ["O", 0.764, 0.6839, 0.7216], ["O", 0.6339, 0.3322, 0.961], ["Nb", 0.7795, 0.0996, 0.852], ["O", 0.7874, 0.5081, 0.8931], ["O", 0.0027, 0.9632, 0.6222], ["Nb", 0.181, 0.6689, 0.6417], ["O", 0.6029, 0.6016, 0.866], ["Nb", 0.6769, 0.9626, 0.9404], ["O", 0.6891, 0.9015, 0.6222], ["O", 0.0261, 0.3942, 0.7179], ["O", 0.6738, 0.4288, 0.6232], ["O", 0.7118, 0.4844, 0.6729], ["Nb", 0.7435, 0.8392, 0.7187], ["Al", 0.2968, 0.9585, 0.7385], ["O", 0.1293, 0.6237, 0.8653], ["O", 0.5397, 0.3944, 0.7212], ["O", 0.2923, 0.9183, 0.6581], ["O", 0.3233, 0.604, 0.7232], ["Al", 0.4984, 0.3298, 0.9427], ["O", 0.2006, 0.1376, 0.6695], ["Al", 0.1968, 0.0084, 0.9432], ["O", 0.8679, 0.2976, 0.8644], ["O", 0.256, 0.6577, 0.6776], ["O", 0.4726, 0.4723, 0.9643], ["O", 0.0414, 0.5156, 0.9632], ["O", 0.8579, 0.4527, 0.7844], ["Nb", 0.3792, 0.2627, 0.7044], ["O", 0.54, 0.4832, 0.918], ["O", 0.4549, 0.6095, 0.8207], ["O", 0.2028, 0.8681, 0.964], ["Nb", 0.8938, 0.0932, 0.7797], ["O", 0.0515, 0.021, 0.9615], ["O", 0.4872, 0.9349, 0.9625], ["Nb", 0.1441, 0.5305, 0.9324], ["O", 0.5712, 0.7608, 0.9127], ["O", 0.3341, 0.9408, 0.873], ["Al", 0.0843, 0.9254, 0.7917], ["O", 0.6328, 0.7929, 0.9623], ["O", 0.7342, 0.9281, 0.8669], ["Al", 0.7113, 0.5107, 0.7093], ["O", 0.21, 0.8995, 0.7704], ["O", 0.0538, 0.3879, 0.9034], ["O", 0.5204, 0.2645, 0.9039], ["O", 0.8132, 0.4526, 0.7261], ["O", 0.5631, 0.3708, 0.8519], ["O", 0.1363, 0.28, 0.617], ["O", 0.4431, 0.4519, 0.6219], ["Nb", 0.1977, 0.233, 0.8252], ["O", 0.8082, 0.9307, 0.6831], ["O", 0.6143, 0.0974, 0.8597], ["O", 0.2995, 0.1527, 0.6219]]}, "structure_after_r2scan": {"lattice_angstrom": [[9.567, 5.524, 0.0], [-9.567, 5.524, 0.0], [0.0, 0.0, 48.094]], "sites_fractional": [["Ga", 0.0056, 0.4967, 0.5836], ["Ga", 0.1604, 0.8274, 0.5829], ["Ga", 0.0049, 0.0059, 0.5854], ["Ga", 0.1639, 0.3319, 0.5808], ["Ga", 0.3313, 0.6708, 0.5845], ["Ga", 0.3316, 0.1648, 0.5838], ["Ga", 0.4909, 0.4918, 0.5849], ["Ga", 0.671, 0.8453, 0.5846], ["Ga", 0.4991, 0.0049, 0.5839], ["Ga", 0.6738, 0.3397, 0.5872], ["Ga", 0.8338, 0.6688, 0.5779], ["Ga", 0.8324, 0.1854, 0.5838], ["N", 0.1678, 0.6693, 0.5686], ["N", 0.3287, 0.996, 0.5708], ["N", 0.1676, 0.1647, 0.5687], ["N", 0.333, 0.5043, 0.5707], ["N", 0.5031, 0.8385, 0.5711], ["N", 0.5026, 0.3328, 0.571], ["N", 0.663, 0.6685, 0.573], ["N", 0.8385, 0.0124, 0.5724], ["N", 0.6618, 0.1702, 0.5696], ["N", 0.8385, 0.5039, 0.5708], ["N", 0.9981, 0.8365, 0.5695], ["N", 0.001, 0.334, 0.568], ["Ga", 0.1672, 0.6671, 0.5291], ["Ga", 0.333, 0.9996, 0.53], ["Ga", 0.1669, 0.1658, 0.5291], ["Ga", 0.3332, 0.5012, 0.5298], ["Ga", 0.4999, 0.8344, 0.5302], ["Ga", 0.5006, 0.3324, 0.5304], ["Ga", 0.6642, 0.6667, 0.5297], ["Ga", 0.8353, 0.0032, 0.5306], ["Ga", 0.6658, 0.1672, 0.5296], ["Ga", 0.8339, 0.4983, 0.5295], ["Ga", 0.0017, 0.8355, 0.5289], ["Ga", 0.9999, 0.3331, 0.5285], ["N", 0.0, 0.5, 0.5161], ["N", 0.1667, 0.8333, 0.5161], ["N", 0.0, 0.0, 0.5161], ["N", 0.1667, 0.3333, 0.5161], ["N", 0.3333, 0.6667, 0.5161], ["N", 0.3333, 0.1667, 0.5161], ["N", 0.5, 0.5, 0.5161], ["N", 0.6667, 0.8333, 0.5161], ["N", 0.5, 0.0, 0.5161], ["N", 0.6667, 0.3333, 0.5161], ["N", 0.8333, 0.6667, 0.5161], ["N", 0.8333, 0.1667, 0.5161], ["Ga", 0.0, 0.5, 0.4754], ["Ga", 0.1667, 0.8333, 0.4754], ["Ga", 0.0, 0.0, 0.4754], ["Ga", 0.1667, 0.3333, 0.4754], ["Ga", 0.3333, 0.6667, 0.4754], ["Ga", 0.3333, 0.1667, 0.4754], ["Ga", 0.5, 0.5, 0.4754], ["Ga", 0.6667, 0.8333, 0.4754], ["Ga", 0.5, 0.0, 0.4754], ["Ga", 0.6667, 0.3333, 0.4754], ["Ga", 0.8333, 0.6667, 0.4754], ["Ga", 0.8333, 0.1667, 0.4754], ["N", 0.1667, 0.6667, 0.4621], ["N", 0.3333, 1.0, 0.4621], ["N", 0.1667, 0.1667, 0.4621], ["N", 0.3333, 0.5, 0.4621], ["N", 0.5, 0.8333, 0.4621], ["N", 0.5, 0.3333, 0.4621], ["N", 0.6667, 0.6667, 0.4621], ["N", 0.8333, 1.0, 0.4621], ["N", 0.6667, 0.1667, 0.4621], ["N", 0.8333, 0.5, 0.4621], ["N", 0.0, 0.8333, 0.4621], ["N", 1.0, 0.3333, 0.4621], ["Ga", 0.1667, 0.6667, 0.4214], ["Ga", 0.3333, 1.0, 0.4214], ["Ga", 0.1667, 0.1667, 0.4214], ["Ga", 0.3333, 0.5, 0.4214], ["Ga", 0.5, 0.8333, 0.4214], ["Ga", 0.5, 0.3333, 0.4214], ["Ga", 0.6667, 0.6667, 0.4214], ["Ga", 0.8333, 1.0, 0.4214], ["Ga", 0.6667, 0.1667, 0.4214], ["Ga", 0.8333, 0.5, 0.4214], ["Ga", 0.0, 0.8333, 0.4214], ["Ga", 1.0, 0.3333, 0.4214], ["N", 0.0, 0.5, 0.4081], ["N", 0.1667, 0.8333, 0.4081], ["N", 0.0, 0.0, 0.4081], ["N", 0.1667, 0.3333, 0.4081], ["N", 0.3333, 0.6667, 0.4081], ["N", 0.3333, 0.1667, 0.4081], ["N", 0.5, 0.5, 0.4081], ["N", 0.6667, 0.8333, 0.4081], ["N", 0.5, 0.0, 0.4081], ["N", 0.6667, 0.3333, 0.4081], ["N", 0.8333, 0.6667, 0.4081], ["N", 0.8333, 0.1667, 0.4081], ["Ga", 0.0, 0.5, 0.3674], ["Ga", 0.1667, 0.8333, 0.3674], ["Ga", 0.0, 0.0, 0.3674], ["Ga", 0.1667, 0.3333, 0.3674], ["Ga", 0.3333, 0.6667, 0.3674], ["Ga", 0.3333, 0.1667, 0.3674], ["Ga", 0.5, 0.5, 0.3674], ["Ga", 0.6667, 0.8333, 0.3674], ["Ga", 0.5, 0.0, 0.3674], ["Ga", 0.6667, 0.3333, 0.3674], ["Ga", 0.8333, 0.6667, 0.3674], ["Ga", 0.8333, 0.1667, 0.3674], ["N", 0.1667, 0.6667, 0.3541], ["N", 0.3333, 1.0, 0.3541], ["N", 0.1667, 0.1667, 0.3541], ["N", 0.3333, 0.5, 0.3541], ["N", 0.5, 0.8333, 0.3541], ["N", 0.5, 0.3333, 0.3541], ["N", 0.6667, 0.6667, 0.3541], ["N", 0.8333, 1.0, 0.3541], ["N", 0.6667, 0.1667, 0.3541], ["N", 0.8333, 0.5, 0.3541], ["N", 0.0, 0.8333, 0.3541], ["N", 1.0, 0.3333, 0.3541], ["H", 0.3333, 1.0, 0.3329], ["H", 0.1667, 0.1667, 0.3329], ["H", 0.3333, 0.5, 0.3329], ["H", 0.5, 0.8333, 0.3329], ["H", 0.6667, 0.6667, 0.3329], ["H", 0.6667, 0.1667, 0.3329], ["H", 0.8333, 0.5, 0.3329], ["H", 0.0, 0.8333, 0.3329], ["H", 1.0, 0.3333, 0.3329], ["Ga", 0.002, 0.499, 0.0007], ["Ga", 0.1711, 0.8354, 0.0015], ["Ga", 0.0072, 0.0, 0.9996], ["Ga", 0.158, 0.3276, 0.9973], ["Ga", 0.3332, 0.6612, 0.9999], ["Ga", 0.3365, 0.1712, 0.9986], ["Ga", 0.496, 0.4948, 0.0024], ["Ga", 0.6649, 0.8269, 0.0009], ["Ga", 0.501, 0.9949, 1.0], ["Ga", 0.6628, 0.3318, 0.9977], ["Ga", 0.8357, 0.6643, 0.9977], ["Ga", 0.828, 0.163, 0.0021], ["N", 0.1698, 0.6672, 0.0133], ["N", 0.3381, 0.0046, 0.0133], ["N", 0.169, 0.1687, 0.0129], ["N", 0.3256, 0.4929, 0.0132], ["N", 0.4989, 0.8271, 0.0141], ["N", 0.4993, 0.3314, 0.0142], ["N", 0.669, 0.6622, 0.0128], ["N", 0.836, 0.9957, 0.0126], ["N", 0.662, 0.1657, 0.0135], ["N", 0.8339, 0.4984, 0.0118], ["N", 0.0004, 0.8308, 0.0127], ["N", 0.9958, 0.3301, 0.0135], ["Ga", 0.1676, 0.6669, 0.054], ["Ga", 0.3349, 0.002, 0.0537], ["Ga", 0.1678, 0.1679, 0.0534], ["Ga", 0.3313, 0.4985, 0.0538], ["Ga", 0.4995, 0.8325, 0.0542], ["Ga", 0.4997, 0.332, 0.0541], ["Ga", 0.6677, 0.6661, 0.0538], ["Ga", 0.8342, 0.9992, 0.0538], ["Ga", 0.6652, 0.167, 0.0538], ["Ga", 0.8327, 0.4995, 0.0531], ["Ga", 0.9994, 0.8328, 0.0536], ["Ga", 0.0002, 0.3331, 0.054], ["N", 0.0, 0.5, 0.0673], ["N", 0.1667, 0.8333, 0.0673], ["N", 0.0, 0.0, 0.0673], ["N", 0.1667, 0.3333, 0.0673], ["N", 0.3333, 0.6667, 0.0673], ["N", 0.3333, 0.1667, 0.0673], ["N", 0.5, 0.5, 0.0673], ["N", 0.6667, 0.8333, 0.0673], ["N", 0.5, 0.0, 0.0673], ["N", 0.6667, 0.3333, 0.0673], ["N", 0.8333, 0.6667, 0.0673], ["N", 0.8333, 0.1667, 0.0673], ["Ga", 0.0, 0.5, 0.108], ["Ga", 0.1667, 0.8333, 0.108], ["Ga", 0.0, 0.0, 0.108], ["Ga", 0.1667, 0.3333, 0.108], ["Ga", 0.3333, 0.6667, 0.108], ["Ga", 0.3333, 0.1667, 0.108], ["Ga", 0.5, 0.5, 0.108], ["Ga", 0.6667, 0.8333, 0.108], ["Ga", 0.5, 0.0, 0.108], ["Ga", 0.6667, 0.3333, 0.108], ["Ga", 0.8333, 0.6667, 0.108], ["Ga", 0.8333, 0.1667, 0.108], ["N", 0.1667, 0.6667, 0.1213], ["N", 0.3333, 1.0, 0.1213], ["N", 0.1667, 0.1667, 0.1213], ["N", 0.3333, 0.5, 0.1213], ["N", 0.5, 0.8333, 0.1213], ["N", 0.5, 0.3333, 0.1213], ["N", 0.6667, 0.6667, 0.1213], ["N", 0.8333, 1.0, 0.1213], ["N", 0.6667, 0.1667, 0.1213], ["N", 0.8333, 0.5, 0.1213], ["N", 0.0, 0.8333, 0.1213], ["N", 1.0, 0.3333, 0.1213], ["Ga", 0.1667, 0.6667, 0.162], ["Ga", 0.3333, 1.0, 0.162], ["Ga", 0.1667, 0.1667, 0.162], ["Ga", 0.3333, 0.5, 0.162], ["Ga", 0.5, 0.8333, 0.162], ["Ga", 0.5, 0.3333, 0.162], ["Ga", 0.6667, 0.6667, 0.162], ["Ga", 0.8333, 1.0, 0.162], ["Ga", 0.6667, 0.1667, 0.162], ["Ga", 0.8333, 0.5, 0.162], ["Ga", 0.0, 0.8333, 0.162], ["Ga", 1.0, 0.3333, 0.162], ["N", 0.0, 0.5, 0.1753], ["N", 0.1667, 0.8333, 0.1753], ["N", 0.0, 0.0, 0.1753], ["N", 0.1667, 0.3333, 0.1753], ["N", 0.3333, 0.6667, 0.1753], ["N", 0.3333, 0.1667, 0.1753], ["N", 0.5, 0.5, 0.1753], ["N", 0.6667, 0.8333, 0.1753], ["N", 0.5, 0.0, 0.1753], ["N", 0.6667, 0.3333, 0.1753], ["N", 0.8333, 0.6667, 0.1753], ["N", 0.8333, 0.1667, 0.1753], ["Ga", 0.0, 0.5, 0.216], ["Ga", 0.1667, 0.8333, 0.216], ["Ga", 0.0, 0.0, 0.216], ["Ga", 0.1667, 0.3333, 0.216], ["Ga", 0.3333, 0.6667, 0.216], ["Ga", 0.3333, 0.1667, 0.216], ["Ga", 0.5, 0.5, 0.216], ["Ga", 0.6667, 0.8333, 0.216], ["Ga", 0.5, 0.0, 0.216], ["Ga", 0.6667, 0.3333, 0.216], ["Ga", 0.8333, 0.6667, 0.216], ["Ga", 0.8333, 0.1667, 0.216], ["N", 0.1667, 0.6667, 0.2293], ["N", 0.3333, 1.0, 0.2293], ["N", 0.1667, 0.1667, 0.2293], ["N", 0.3333, 0.5, 0.2293], ["N", 0.5, 0.8333, 0.2293], ["N", 0.5, 0.3333, 0.2293], ["N", 0.6667, 0.6667, 0.2293], ["N", 0.8333, 1.0, 0.2293], ["N", 0.6667, 0.1667, 0.2293], ["N", 0.8333, 0.5, 0.2293], ["N", 0.0, 0.8333, 0.2293], ["N", 1.0, 0.3333, 0.2293], ["H", 0.3333, 1.0, 0.2505], ["H", 0.1667, 0.1667, 0.2505], ["H", 0.3333, 0.5, 0.2505], ["H", 0.5, 0.8333, 0.2505], ["H", 0.6667, 0.6667, 0.2505], ["H", 0.6667, 0.1667, 0.2505], ["H", 0.8333, 0.5, 0.2505], ["H", 0.0, 0.8333, 0.2505], ["H", 1.0, 0.3333, 0.2505], ["O", 0.52, 0.0582, 0.6212], ["Nb", 0.4898, 0.0321, 0.659], ["O", 0.8955, 0.5473, 0.842], ["O", 0.5913, 0.024, 0.9122], ["O", 0.0718, 0.1896, 0.8047], ["O", 0.9176, 0.2249, 0.7631], ["O", 0.9883, 0.9615, 0.7756], ["O", 0.12, 0.7838, 0.621], ["O", 0.5723, 0.754, 0.7069], ["O", 0.2524, 0.309, 0.7158], ["O", 0.978, 0.5078, 0.6587], ["O", 0.7873, 0.0577, 0.813], ["O", 0.3953, 0.3392, 0.809], ["Al", 0.6741, 0.762, 0.8839], ["O", 0.2047, 0.0242, 0.812], ["Nb", 0.4845, 0.0857, 0.8928], ["O", 0.0122, 0.7202, 0.796], ["O", 0.1081, 0.5197, 0.6156], ["Nb", 0.2734, 0.2883, 0.6425], ["O", 0.4378, 0.3705, 0.6701], ["O", 0.1006, 0.3036, 0.9603], ["Nb", 0.9155, 0.7029, 0.922], ["O", 0.8609, 0.0389, 0.926], ["O", 0.3376, 0.1835, 0.959], ["Nb", 0.799, 0.3726, 0.6494], ["Nb", 0.5526, 0.4948, 0.8292], ["Nb", 0.1303, 0.9463, 0.6486], ["O", 0.7107, 0.1967, 0.6645], ["O", 0.6305, 0.6541, 0.6554], ["O", 0.2788, 0.7387, 0.918], ["O", 0.2058, 0.4201, 0.8524], ["Al", 0.0304, 0.1455, 0.9416], ["Al", 0.5863, 0.4742, 0.6488], ["O", 0.8298, 0.3115, 0.6126], ["Al", 0.8646, 0.5606, 0.8071], ["O", 0.7663, 0.1112, 0.9662], ["O", 0.5243, 0.8775, 0.6703], ["Nb", 0.6662, 0.8311, 0.659], ["O", 0.2023, 0.3852, 0.6655], ["Al", 0.1487, 0.6949, 0.7812], ["O", 0.3932, 0.8793, 0.719], ["Nb", 0.2996, 0.6035, 0.8377], ["O", 0.4011, 0.7415, 0.8631], ["Al", 0.6074, 0.4472, 0.887], ["O", 0.7737, 0.9373, 0.7511], ["O", 0.3011, 0.0872, 0.7283], ["O", 0.0737, 0.8727, 0.9199], ["Nb", 0.4655, 0.6003, 0.9363], ["O", 0.227, 0.2022, 0.8601], ["Nb", 0.1987, 0.438, 0.7026], ["O", 0.0168, 0.592, 0.9132], ["Nb", 0.1199, 0.2748, 0.8824], ["O", 0.9564, 0.1438, 0.8674], ["O", 0.8587, 0.6758, 0.9587], ["Nb", 0.9316, 0.4091, 0.7503], ["O", 0.8092, 0.7581, 0.9022], ["O", 0.0939, 0.58, 0.7537], ["O", 0.3515, 0.0162, 0.9243], ["O", 0.0201, 0.8316, 0.6734], ["Al", 0.4, 0.7469, 0.7016], ["O", 0.3283, 0.6307, 0.9605], ["O", 0.7068, 0.564, 0.8066], ["O", 0.4638, 0.1521, 0.6813], ["Nb", 0.9352, 0.4858, 0.8742], ["Al", 0.3398, 0.8742, 0.9433], ["O", 0.2331, 0.6578, 0.8071], ["Al", 0.2768, 0.7693, 0.8813], ["O", 0.1475, 0.1896, 0.9131], ["O", 0.3025, 0.502, 0.916], ["O", 0.3485, 0.7222, 0.622], ["O", 0.7647, 0.6654, 0.722], ["O", 0.6371, 0.3389, 0.9611], ["Nb", 0.7676, 0.0908, 0.8519], ["O", 0.7895, 0.5077, 0.8937], ["O", 0.0105, 0.9631, 0.6223], ["Nb", 0.1801, 0.6609, 0.642], ["O", 0.6091, 0.6007, 0.8659], ["Nb", 0.6829, 0.9708, 0.9407], ["O", 0.6967, 0.8886, 0.623], ["O", 0.0232, 0.3729, 0.7171], ["O", 0.6762, 0.4182, 0.6238], ["O", 0.7129, 0.4679, 0.6737], ["Nb", 0.7478, 0.8231, 0.7201], ["Al", 0.3064, 0.9416, 0.7361], ["O", 0.1379, 0.6199, 0.8655], ["O", 0.5385, 0.3739, 0.7212], ["O", 0.2949, 0.9056, 0.6579], ["O", 0.3252, 0.5914, 0.7225], ["Al", 0.4993, 0.3345, 0.9432], ["O", 0.2059, 0.1298, 0.6696], ["Al", 0.1995, 0.0096, 0.9436], ["O", 0.8587, 0.3034, 0.8621], ["O", 0.2588, 0.6456, 0.677], ["O", 0.4731, 0.4749, 0.9644], ["O", 0.0435, 0.5171, 0.9628], ["O", 0.8676, 0.4351, 0.7853], ["Nb", 0.377, 0.245, 0.7041], ["O", 0.5389, 0.4854, 0.9178], ["O", 0.4524, 0.5966, 0.8225], ["O", 0.2047, 0.868, 0.964], ["Nb", 0.9007, 0.0725, 0.7815], ["O", 0.0557, 0.0238, 0.9614], ["O", 0.4916, 0.94, 0.9628], ["Nb", 0.1437, 0.533, 0.9319], ["O", 0.5706, 0.7588, 0.9125], ["O", 0.3322, 0.9443, 0.8736], ["Al", 0.0961, 0.9013, 0.7873], ["O", 0.6392, 0.802, 0.9623], ["O", 0.7133, 0.9145, 0.8649], ["Al", 0.7114, 0.4905, 0.7103], ["O", 0.2165, 0.8684, 0.7667], ["O", 0.0483, 0.3845, 0.9033], ["O", 0.5219, 0.2666, 0.905], ["O", 0.8121, 0.4316, 0.7276], ["O", 0.5551, 0.3651, 0.8534], ["O", 0.1449, 0.2792, 0.6169], ["O", 0.4485, 0.4471, 0.6223], ["Nb", 0.2255, 0.1941, 0.822], ["O", 0.8178, 0.9178, 0.6852], ["O", 0.6075, 0.0984, 0.8599], ["O", 0.3054, 0.1484, 0.6217]]}, "definitions": "The barrier for holes is the channel's valence edge less the insulator's, and that for electrons is the insulator's conduction edge less the channel's. By our own rule, the glass's valence edge passes over one filled level for every 20 anions, which in oxides usually puts it 0.2 to 0.7 eV under the highest, and with nitrogen can put it further. Its conduction edge passes over up to as many empty levels that are spread over fewer than ten atoms.", "run_times": ["r²SCAN and HSE06 on the channel's crystal (4 atoms): 11 s on 16 vCPUs (Intel Xeon).", "melt, quench and vibrations of the glass with PET-MAD, 6 runs (105 atoms): 887 to 981 s each on 4 vCPUs (Intel Xeon).", "r²SCAN relaxation of the glass in the DFT code, 6 runs (105 atoms): 125 to 718 s each on 16 vCPUs (AMD EPYC, Intel Xeon).", "levels of the glass in the DFT code, once with HSE06 and twice with dielectric-dependent PBE0, 6 runs (105 atoms): 216 to 379 s each on 16 vCPUs (AMD EPYC).", "melt and quench of the insulator on the channel with PET-MAD, 10 runs (289 atoms): 670 to 1,972 s each on 16 vCPUs (AMD EPYC, Intel Xeon).", "r²SCAN relaxation of the stack in the DFT code, 10 runs (379 atoms): 391 to 1,226 s each on 16 vCPUs (AMD EPYC, Intel Xeon)."]}